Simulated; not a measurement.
{"formula": "Pd9ZnSb2", "space_group": "P4/mmm", "property": "plasma frequency and Fermi velocity", "method": {"name": "r²SCAN", "program": "The DFT code and BoltzTraP2 26.3.1", "known_error": "In our tests on 28 metals, its plasma frequencies missed the measured ones by 13% in the median and were mostly too high, most of all in the magnets Fe and FeSn, at 1.7 and 2.6 times the measured."}, "notes": ["BoltzTraP2 interpolated the bands from 288 irreducible k-points. The sums over the Fermi surface are at 300 K, without spin–orbit coupling. The plasma frequency is Drude's, unscreened. All electrons are taken to have one mean free path λ, which isn't calculated. Correlations that make electrons heavier are left out."], "structure": {"cell": {"a": 3.985, "c": 11.828}, "sites": [["Pd", "1a", 0, 0, 0], ["Pd", "2e", 0, 0.5, 0.5], ["Pd", "2g", 0, 0, 0.3337], ["Pd", "4i", 0, 0.5, 0.1602], ["Zn", "1c", 0.5, 0.5, 0], ["Sb", "2h", 0.5, 0.5, 0.3213]], "relaxed_in": "r²SCAN", "starting_structure": "a calculated one from the Alexandria database"}, "values": {"plasma_frequency_eV": 2.01, "rms_fermi_velocity_1e5_m_per_s": 2.92, "resistivity_times_mean_free_path_1e-16_ohm_m2": 41.8, "lowest_plasma_frequency_eV": 2.01, "highest_plasma_frequency_eV": 2.02, "resistivity_times_mean_free_path_along_best_axis_1e-16_ohm_m2": 38.6, "resistivity_times_mean_free_path_along_worst_axis_1e-16_ohm_m2": 43.5}, "ground_state": {"method": "r²SCAN", "program": "dft", "energy_above_hull_meV_per_atom": 25, "magnetic_order": "none"}, "notes_on_the_results": {"notes": ["The plasma frequency is 2.01 eV in the ab plane and 2.02 along c, with a root mean square of 2.01. On their own k-mesh, these sums have 0.28 states per eV and atom at the Fermi level.", "The resistivity times λ is 43.5 × 10⁻¹⁶ Ω m² in the ab plane and 38.6 along c, with a harmonic mean of 41.8."]}, "run_times": {"this_property": ["r²SCAN single point with band energies (12 atoms, 256 k-points, bands at 50 k-points): 23 s on 4 vCPUs (AMD EPYC).", "r²SCAN single point with band energies, 4 runs (12 atoms, 256 k-points): from 13 s (bands at 126 k-points) to 23 s (bands at 320 k-points) on 16 vCPUs (AMD EPYC), summing to 70 s.", "BoltzTraP2, band interpolation and Boltzmann transport, 3 runs (12 atoms): from 4 s (8 bands, 50 irreducible k-points) to 4 s (9 bands, 288 irreducible k-points) on 4 vCPUs (AMD EPYC), summing to 12 s.", "Together these used 21 vCPU-minutes."]}}